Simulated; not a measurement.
{"formula": "LaMgNi4", "space_group": "F-43m", "property": "vacancy", "of": {"defect": "Mg vacancy", "charge": 0}, "method": {"name": "r²SCAN supercell, relaxed in a fixed cell", "program": "dft", "known_error": "In 25 pure metals the vacancy's energy was 0.3 eV from the measured one on average and up to 1.1 eV off; no alloy or metallic compound was checked, and of magnetic compounds only two oxides, whose O vacancies were 0.3 and 0.9 eV too high."}, "notes": ["It is in a ferromagnetic supercell of 48 atoms that repeats every 10.0 Å.", "In the compound the chemical potential of Mg is at most its element's, and wherever it is lower, the vacancy costs less by as much."], "caution": "The crystal's structure or ground state is in some doubt; see the notes after the results.", "structure": {"cell": {"a": 7.08}, "sites": [["La", "4a", 0, 0, 0], ["Mg", "4c", 0.25, 0.25, 0.25], ["Ni", "16e", 0.6231, 0.6231, 0.6231]], "relaxed_in": "r²SCAN", "starting_structure": "a calculated one from the Materials Project"}, "values": {"formation_energy_with_its_atom_put_in_its_element_eV": 0.46, "the_same_with_no_atom_moved_eV": 1.62, "element_as": "hcp Mg (space group P6_3/mmc)", "change_of_net_moment_muB": 0.0}, "ground_state": {"method": "r²SCAN", "program": "dft", "energy_above_hull_meV_per_atom": 0, "magnetic_order": "ferromagnetic", "kind_of_order_is_decided_in_this_method": false}, "notes_on_the_results": {"notes": ["Relaxing moves the nearest atoms: 12 Ni by 0.12 Å outwards; 4 La by 0.36 Å inwards.", "A learned potential (PET-OMat) gave DFT its first guess, and found no other low minimum by pushing the atoms around this vacancy. From the undistorted crystal, DFT reached the same energy.", "The remaining notes are on the crystal's structure and ground state.", "The magnetic order is undecided, since the lowest states are too close to rank with confidence. DFT often gives a metal weak moments that the real one lacks, so this one's may not be real."]}, "run_times": {"this_property": ["The learned potential PET-OMat, relaxations of a supercell with a vacancy (47 atoms, 1 defect position): 22 s on 16 vCPUs (Intel Xeon).", "r²SCAN relaxation in a fixed cell, 3 runs (3×3×3 k-mesh, spin-polarised): from 41 s (47 atoms, 3 steps) to 56 s (47 atoms, 6 steps) on 16 vCPUs (AMD EPYC), summing to 2.4 min.", "r²SCAN single point, 2 runs (6 atoms, spin-polarised): 10 s (6×6×6 k-mesh) and 27 s (12×12×12 k-mesh) on 4 vCPUs (AMD EPYC).", "r²SCAN single point, 2 runs (47 atoms, spin-polarised): 34 s (3×3×3 k-mesh) and 2.1 min (6×6×6 k-mesh) on 16 vCPUs (AMD EPYC).", "Together these used 89 vCPU-minutes.", "Its runs, timed or not, include those on the perfect crystal, but not any shared ones behind its element's energy."]}}